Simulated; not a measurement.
{"formula": "V2O5", "space_group": "Cmcm", "property": "Raman spectrum", "method": {"name": "harmonic modes at Γ, from force constants by displacements in r²SCAN+rVV10, and Born charges and Raman tensors by perturbation theory in r²SCAN, with Placzek's formula for a powder's areas at 532 nm and 300 K, off resonance", "program": "The DFT code, with our own scripts for the modes, their symmetries and their areas", "known_error": "In our tests on 40 insulators, half of 110 measured Raman lines were met within 1.4%, and nine in ten within 7%; the line of largest area was the one that is measured strongest in 8 of 10 crystals (whose spectra we took from memory), and no efficiency was set against a measured one."}, "notes": ["Strongest means of largest area. Widths aren't calculated, and a narrow line may stand taller.", "Only a few kinds of bond are examined in naming a mode's motion, so it may also stretch others.", "Wavevectors q are in the reciprocal axes of the conventional cell. After ≡ comes the shortest equivalent one.", "The remaining notes are on the crystal's structure and ground state.", "In our tests on thirteen oxides of pentavalent V, the gap in r²SCAN was from 13% narrower than the measured one to 30% wider, and more often wider."], "caution": "Some of these results are doubtful; see the notes after them.", "values": {"lines_allowed_by_symmetry": 21, "strongest_line_cm-1": 138, "strongest_line_percent_of_area": 30, "strongest_line_efficiency_1e-9_per_cm_per_sr": 1400, "total_efficiency_1e-9_per_cm_per_sr": 4500, "lines": [{"frequency_cm-1": 83, "symmetry": "Ag", "area_percent_of_strongest": 17, "kinetic_energy_and_motion": "O 52%, V 48%"}, {"frequency_cm-1": 114, "symmetry": "B3g", "area_percent_of_strongest": "<1", "kinetic_energy_and_motion": "O 50%, V 50%"}, {"frequency_cm-1": 138, "symmetry": "B2g", "area_percent_of_strongest": 100, "kinetic_energy_and_motion": "V 52%, O 48%"}, {"frequency_cm-1": 142, "symmetry": "B1g", "area_percent_of_strongest": 3, "kinetic_energy_and_motion": "V 52%, O 48%"}, {"frequency_cm-1": 194, "symmetry": "Ag", "area_percent_of_strongest": 20, "kinetic_energy_and_motion": "O 87%"}, {"frequency_cm-1": 198, "symmetry": "B3g", "area_percent_of_strongest": 2, "kinetic_energy_and_motion": "O 62%, V 38%"}, {"frequency_cm-1": 242, "symmetry": "B1g", "area_percent_of_strongest": "<1", "kinetic_energy_and_motion": "O 99%"}, {"frequency_cm-1": 278, "symmetry": "B1g", "area_percent_of_strongest": 14, "kinetic_energy_and_motion": "O 57%, V 43%"}, {"frequency_cm-1": 281, "symmetry": "B2g", "area_percent_of_strongest": 30, "kinetic_energy_and_motion": "O 55%, V 45%"}, {"frequency_cm-1": 299, "symmetry": "Ag", "area_percent_of_strongest": 12, "kinetic_energy_and_motion": "O 87%"}, {"frequency_cm-1": 300, "symmetry": "B3g", "area_percent_of_strongest": 2, "kinetic_energy_and_motion": "O 83%, V 17%"}, {"frequency_cm-1": 364, "symmetry": "B3g", "area_percent_of_strongest": 1, "kinetic_energy_and_motion": "V 52%, O 48%"}, {"frequency_cm-1": 422, "symmetry": "Ag", "area_percent_of_strongest": 8, "kinetic_energy_and_motion": "O 62%, V 38%"}, {"frequency_cm-1": 516, "symmetry": "Ag", "area_percent_of_strongest": 16, "kinetic_energy_and_motion": "O 77%, V 23%"}, {"frequency_cm-1": 521, "symmetry": "B3g", "area_percent_of_strongest": 2, "kinetic_energy_and_motion": "O 99%"}, {"frequency_cm-1": 562, "symmetry": "Ag", "area_percent_of_strongest": 9, "kinetic_energy_and_motion": "O 60%, V 40%"}, {"frequency_cm-1": 731, "symmetry": "B2g", "area_percent_of_strongest": 54, "kinetic_energy_and_motion": "O 96%; stretches V–O"}, {"frequency_cm-1": 731, "symmetry": "B1g", "area_percent_of_strongest": 8, "kinetic_energy_and_motion": "O 96%; stretches V–O"}, {"frequency_cm-1": 924, "symmetry": "B3g", "area_percent_of_strongest": "<1", "kinetic_energy_and_motion": "O 82%, V 18%; stretches V–O"}, {"frequency_cm-1": 1088, "symmetry": "B3g", "area_percent_of_strongest": "<1", "kinetic_energy_and_motion": "O 76%, V 24%; stretches V–O"}, {"frequency_cm-1": 1097, "symmetry": "Ag", "area_percent_of_strongest": 34, "kinetic_energy_and_motion": "O 75%, V 25%; stretches V–O"}], "optical_modes_by_where_symmetry_allows_them": {"Raman": "7Ag + 4B1g + 3B2g + 7B3g", "infrared": "6B1u + 6B2u + 3B3u", "neither Raman nor infrared": "3Au"}, "mean_electronic_permittivity": 4.33}, "measured": ["Measured on V2O5 (Pmmn): electronic permittivity 4."], "structure": {"cell": {"a": 3.529, "b": 9.737, "c": 11.371}, "sites": [["V", "8f", 0, 0.2031, 0.1047], ["O", "4c", 0, 0.2706, 0.25], ["O", "8f", 0, 0.0433, 0.1197], ["O", "8f", 0, 0.2506, 0.5682]], "relaxed_in": "r²SCAN+rVV10", "starting_structure": "a calculated one from the Alexandria database"}, "ground_state": {"method": "r²SCAN+rVV10", "program": "dft", "energy_above_hull_meV_per_atom": 58, "magnetic_order": "none"}, "notes_on_the_results": {"notes": ["In the vibration at 138 cm⁻¹, with the largest move of an atom taken as 0.1 Å, the first-order changes of length include −0.04 to +0.04 Å for V–O (1.57 to 1.87 Å long, and changing most at 1.87).", "For the three strongest lines, the sites with at least 15% of the kinetic energy are: V (52%) and O2 (46%) in the B2g line at 138 cm⁻¹; O3 (96%) in the B2g line at 731 cm⁻¹; O2 (75%) and V (25%) in the Ag line at 1097 cm⁻¹. An element's sites are numbered in the structure's order.", "With a least direct gap of only 2.69 eV in r²SCAN+rVV10, the Raman strengths are rough, and in our test a gap of 1.2 eV gave ZnO the wrong strongest line. They grow fast as a gap narrows, so any error in the gap shows in them, and a laser of 2.33 eV that is near the real gap, or above it, gives other strengths, by resonance.", "Its harmonic spectrum, by frozen waves, has a mode of 37i cm⁻¹ at the zone-boundary point q = (1, 0, 0) ≡ (0, 1, 0), so the crystal may distort at 0 K, and all of this is for the undistorted structure.", "The remaining notes are on the crystal's structure and ground state.", "The crystal lies 58 meV per atom above another structure of this formula, one from our own calculations in space group P4/n.", "Another structure of this formula, a measured one (COD 2020756) in space group Pmmn, lies 44 meV per atom below the crystal."]}, "run_times": {"this_property": ["r²SCAN+rVV10 finite-difference Γ-point phonons with their ground state (14 atoms, 80 k-points): 56 s on 16 vCPUs (AMD EPYC).", "r²SCAN DFPT permittivity and Born charges with their ground state (14 atoms, 80 k-points, further k-points of its own for the field's response): 14 s on 16 vCPUs (AMD EPYC).", "r²SCAN DFPT Raman tensors and χ⁽²⁾ with their ground state (14 atoms, 98 k-points, further k-points of its own for the field's response): 32 s on 16 vCPUs (AMD EPYC).", "Together these used 27 vCPU-minutes."]}}